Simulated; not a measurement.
{"formula": "MgBr2", "space_group": "P-3m1", "property": "dielectric response", "method": {"name": "r²SCAN perturbation theory for the field, and r²SCAN+rVV10 finite displacements for the vibrations, at 0 K", "program": "dft", "known_error": "In our tests against measurements, in r²SCAN, electronic permittivities of main-group and closed-shell compounds were typically 4% too high (65 crystals), and static ones under 20 were 4% off (85, mostly measured at room temperature)."}, "notes": ["The indices and the reflectance, at normal incidence, hold well below the gap and above the vibrations, and the polarisability is by Clausius and Mossotti's relation. A single permittivity is a mean over directions, and the single index and the reflectance follow from the mean electronic permittivity. The principal indices are listed lowest first, and the birefringence is their spread.", "Tensors have x along a and y in the plane of a and b, and a Born tensor is that of the atom at its site's listed position, with a row for each direction of the field.", "The listed frequencies are harmonic, at Γ and transverse, with each degenerate set given once. Stability away from Γ wasn't calculated.", "The remaining notes are on the crystal's structure and ground state.", "The gap of a halide in r²SCAN+rVV10 is typically 25 to 35% too narrow, by our tests."], "structure": {"cell": {"a": 3.828, "c": 6.262}, "sites": [["Mg", "1a", 0, 0, 0], ["Br", "2d", "1/3", "2/3", 0.2395]], "relaxed_in": "r²SCAN+rVV10", "starting_structure": "a calculated one from the Materials Project"}, "values": {"static_permittivity": 5.93, "electronic_permittivity": 3.22, "ionic_permittivity": 2.71, "refractive_index": 1.79, "principal_refractive_indices": [1.74, 1.822, 1.822], "birefringence": 0.082, "reflectance_below_the_gap": 0.081, "electronic_polarisability_Å3_per_formula_unit": 8.07, "static_permittivity_tensor": [[7.0, 0, 0], [0, 7.0, 0], [0, 0, 3.8]], "electronic_permittivity_tensor": [[3.32, 0, 0], [0, 3.32, 0], [0, 0, 3.03]], "born_charges_e": [{"site": "Mg", "mean": 2.08, "tensor": [[2.33, 0, 0], [0, 2.33, 0], [0, 0, 1.56]]}, {"site": "Br", "mean": -1.04, "tensor": [[-1.17, 0, 0], [0, -1.17, 0], [0, 0, -0.78]]}], "infrared_active_frequencies_cm-1": [208, 304], "permittivity_that_each_adds": [2.46, 0.26], "other_optical_frequencies_cm-1": [97, 153], "highest_polar_longitudinal_frequency_cm-1": 340}, "ground_state": {"method": "r²SCAN+rVV10", "program": "dft", "energy_above_hull_meV_per_atom": 0, "magnetic_order": "none"}, "notes_on_the_results": {"notes": ["Of the 2.71 that the ions add to the mean permittivity, 2.46 comes from the vibration at 208 cm⁻¹ (kinetic energy 87% Mg and 13% Br) and 0.26 from that at 304 cm⁻¹ (87% Mg and 13% Br). The polar vibrations' mean frequency, weighted by what each adds and taken over inverse squares, is 214 cm⁻¹.", "The lowest optical vibration's kinetic energy is 100% Br, and the highest one's 87% Mg and 13% Br.", "The structure's symmetry forbids piezoelectricity."]}, "run_times": {"this_property": ["r²SCAN+rVV10 finite-difference Γ-point phonons with their ground state (3 atoms, 144 k-points): 14 s on 4 vCPUs (AMD EPYC).", "r²SCAN DFPT permittivity and Born charges with their ground state (3 atoms, 144 k-points, further k-points of its own for the field's response): 11 s on 4 vCPUs (AMD EPYC).", "Together these used 1.7 vCPU-minutes."]}}